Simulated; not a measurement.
{"formula": "Zr(SO4)2", "space_group": "Pnma", "property": "surface energy and band edges", "of": {"face": "(1 0 0)", "termination": "O (out of 3 O), with O at 0.34 Å, O at 0.83 Å, half a plane of S at 0.94 Å, 2 O (out of 3 O) at 1.84 Å and S at 2.20 Å beneath it as cut"}, "method": {"name": "r²SCAN on a slab, with HSE06 for the band edges that are marked so", "program": "dft", "known_error": "In our tests on ten faces, ionisation energies were on average 0.4 eV off in HSE06 and 0.8 in r²SCAN, and up to 1.1 and 1.7 too low (MgO), and seven faces' affinities 0.3 and 0.4 eV off on average, and up to 0.9 and 1.2; the surface energy is untested."}, "notes": ["The band edges are the crystal's own, and leave out the face's states in the gap.", "The cut isn't flat, but goes round some atoms.", "The cut breaks 6.7 Zr–O (2.13 to 2.14 Å) bonds per nm², for the two new faces together.", "The slab is bare and stoichiometric. A learned potential (PET-OMat) chose its cut and starting positions, from which r²SCAN relaxed it, with its middle held. A reconstruction may have been missed.", "The remaining notes are on the crystal's structure and ground state.", "The gap in r²SCAN is typically 20 to 30% too narrow, by our tests."], "values": {"surface_energy_J_per_m2": 0.64, "ionisation_energy_eV": 9.82, "electron_affinity_eV": 5.53, "ionisation_energy_hse06_eV": 10.78, "electron_affinity_hse06_eV": 5.29, "gap_at_face_eV": 3.34, "filled_surface_states_above_valence_top_eV": 0.95, "tensile_surface_stress_averaged_over_directions_N_per_m": 2.0, "outer_atoms_move_out_from_slab_middle_A": {"O": 0.26}}, "structure": {"cell": {"a": 8.628, "b": 5.472, "c": 10.974}, "sites": [["Zr", "4c", 0.2448, 0.25, 0.1038], ["S", "4c", 0.1469, 0.25, 0.4075], ["S", "4c", 0.4989, 0.25, 0.6553], ["O", "4c", 0.0693, 0.25, 0.9675], ["O", "4c", 0.1081, 0.25, 0.747], ["O", "4c", 0.2613, 0.25, 0.3081], ["O", "4c", 0.4879, 0.25, 0.1428], ["O", "8d", 0.1052, 0.5334, 0.1622], ["O", "8d", 0.1672, 0.0297, 0.4825]], "relaxed_in": "r²SCAN", "starting_structure": "a calculated one from the Materials Project", "slab": {"atoms": 132, "thickness_A": 25.9, "surface_cell": {"a": 5.47, "b": 10.97, "gamma": 90.0}}}, "ground_state": {"method": "r²SCAN", "program": "dft", "energy_above_hull_meV_per_atom": 0, "magnetic_order": "none"}, "run_times": {"this_property": ["The learned potential PET-OMat, first guess at the structure, which DFT may not use (44 atoms): 15 s on 4 vCPUs (AMD EPYC).", "The learned potential PET-OMat, screening and relaxations of candidate slabs, 5 runs: from 9 s (at most 128 atoms) to 20 min (at most 200 atoms, 8 faces) on 16 vCPUs (Intel Xeon), summing to 35 min.", "r²SCAN relaxation in a fixed cell, 6 runs (cell with vacuum): from 25 s (44 atoms, 6 k-points, 7 steps) to 3.4 min (220 atoms, 4 k-points, 10 steps) on 16 vCPUs (AMD EPYC), summing to 7.3 min.", "r²SCAN single point, 4 runs (44 atoms): from 23 s (24 k-points) to 47 s (12 k-points, cell with vacuum) on 4 vCPUs (AMD EPYC), summing to 2.2 min.", "r²SCAN single point, 7 runs: from 14 s (44 atoms, 36 k-points) to 1.8 min (220 atoms, 6 k-points, cell with vacuum) on 16 vCPUs (AMD EPYC), summing to 4.9 min.", "r²SCAN single point with band energies, 3 runs (cell with vacuum): from 93 s (88 atoms, 12 k-points, bands at 22 k-points) to 4.0 min (220 atoms, 6 k-points, bands at 14 k-points) on 16 vCPUs (AMD EPYC), summing to 7.4 min.", "r²SCAN single point with band energies, 2 runs (44 atoms, bands at 1 k-point): 18 s (16 k-points) and 22 s (18 k-points) on 4 vCPUs (AMD EPYC).", "HSE06 single point with band energies (44 atoms, 18 k-points, bands at 2 k-points): 52 s on 16 vCPUs (AMD EPYC).", "HSE06 single point, 2 runs (6 k-points, cell with vacuum): 60 s (44 atoms) and 2.1 min (88 atoms) on 16 vCPUs (AMD EPYC).", "Together these used 16 vCPU-hours.", "These runs were for 3 cuts of its faces together."]}}